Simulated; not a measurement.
{"formula": "Mg3Ga2S6", "space_group": "R3", "property": "second-order optical susceptibility", "method": {"name": "r²SCAN perturbation theory to third order, for the electrons at low frequency with the ions held", "program": "The DFT code, with our own scripts for the figures over directions", "known_error": "In our tests on 17 crystals with gaps over 1.5 eV in r²SCAN, a main entry was typically 15% from the one measured with infrared light and at worst 3 times it, in NaNO₂, and small entries were far rougher."}, "notes": ["The response has local fields but no excitons, and keeps r²SCAN's own gap, which is about 2.6 eV on its k-mesh, though a mesh can miss the band edges.", "d is half of χ⁽²⁾, in Voigt's notation with x along a and z along c. Symmetry, and Kleinman's at low frequency, gives the entries that aren't listed, and all change sign in the inverted crystal.", "A powder's d is Kurtz and Perry's root mean square over orientations, which ignores phase matching. The largest d is a size, without its sign.", "The remaining notes are on the crystal's structure and ground state.", "The gap in r²SCAN is typically 20 to 30% too narrow, by our tests."], "structure": {"cell": {"a": 6.847, "c": 18.776}, "sites": [["Mg", "9b", 0.0048, 0.3163, 0], ["Ga", "3a", 0, 0, 0.1697], ["Ga", "3a", 0, 0, 0.5062], ["S", "3a", 0, 0, 0.2916], ["S", "3a", 0, 0, 0.6289], ["S", "3a", 0, 0, 0.9505], ["S", "9b", 0.0366, 0.3352, 0.1314]], "relaxed_in": "r²SCAN", "starting_structure": "a calculated one, made by putting other elements into a structure from the Materials Project or the Crystallography Open Database and relaxing it with the learned potential PET-OMat"}, "values": {"powder_d_pm_per_V": 6.57, "largest_d_with_pump_and_harmonic_polarised_alike_pm_per_V": 9.77, "light_polarised_for_that_d": "at θ = 76° from z and φ = −60° from x", "d_pm_per_V": {"d11": 8.78, "d33": 3.2, "d31": -2.63, "d22": -0.03}, "refractive_indices_for_light_polarised": {"across c": 2.098, "along c": 2.081}, "miller_ratio_pm_per_V": 0.171}, "ground_state": {"method": "r²SCAN", "program": "dft", "energy_above_hull_meV_per_atom": 54, "magnetic_order": "none"}, "notes_on_the_results": {"notes": ["Miller's ratio is the powder's d over the cube of the mean linear susceptibility. The run bounds its own numerical error at 0.01 pm/V in an entry of d."]}, "run_times": {"this_property": ["r²SCAN DFPT Raman tensors and χ⁽²⁾ with their ground state (11 atoms, 4×4×4 k-mesh, further k-points of its own for the field's response): 2.1 min on 16 vCPUs (Intel Xeon)."]}}